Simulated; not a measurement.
{"formula": "Y2AlSi3", "space_group": "Fmmm", "property": "electric field gradients and quadrupole couplings", "method": {"name": "r²SCAN", "program": "dft", "known_error": "In our tests on 74 crystals, 83 quadrupole couplings of various elements lay typically 10% from the measured ones, and within 25% four times in five, though small ones can be far off."}, "notes": ["The gradients are for atoms at rest. Vzz is the tensor's principal value of largest size. A coupling is the size of eQVzz/h, for the isotope's tabulated quadrupole moment Q (Stone, IAEA, INDC(NDS)-0833, 2021). A site's number counts its element's sites in the structure's order."], "caution": "Some of these results are doubtful; see the notes after them.", "values": {"sites": {"Y1": {"Vzz_1e21_V_per_m2": 2.38, "asymmetry": 0.64}, "Y2": {"Vzz_1e21_V_per_m2": -0.42, "asymmetry": 0.92}, "Al": {"Vzz_1e21_V_per_m2": -0.22, "asymmetry": 0.86, "Vzz_axis": "along b", "isotope": "27Al", "quadrupole_coupling_size_MHz": 0.765, "highest_NQR_line_MHz": 0.207}, "Si1": {"Vzz_1e21_V_per_m2": 0.83, "asymmetry": 0.25}, "Si2": {"Vzz_1e21_V_per_m2": 1.86, "asymmetry": 0.63}}}, "structure": {"cell": {"a": 8.046, "b": 8.144, "c": 14.37}, "sites": [["Y", "8f", 0.25, 0.25, 0.25], ["Y", "8g", 0.2481, 0, 0], ["Al", "8i", 0, 0, 0.3334], ["Si", "8i", 0, 0, 0.1668], ["Si", "16m", 0, 0.2476, 0.0823]], "relaxed_in": "r²SCAN", "starting_structure": "a calculated one from the Alexandria database"}, "ground_state": {"method": "r²SCAN", "program": "dft", "energy_above_hull_meV_per_atom": 72, "magnetic_order": "none"}, "notes_on_the_results": {"notes": ["At Al, a coarser mesh of k-points changes the gradient by 6%.", "By Löwdin's projections, Al's p orbital along the axis of Vzz holds 0.75 electrons, and the two across it 0.82 each on average. These counts move charge from anions to cations, so they compare only between sites with like neighbours, and to about 0.03 electron. In our tests an imbalance of under 0.2 electron followed the gradient poorly.", "At Y1, Y2, Si1 and Si2, a coarser mesh of k-points may change the gradient by up to a quarter, or by 0.04 × 10²¹ V/m² where it is small.", "Where the asymmetry is near 1, Vzz's sign and axis say little.", "The remaining notes are on the crystal's structure and ground state.", "Another structure of this formula, one built by analogy in space group Pnma, lies 54 meV per atom below the crystal."]}, "run_times": {"this_property": ["r²SCAN single point with electric field gradients, 2 runs (12 atoms): 8 s (400 k-points) and 12 s (864 k-points) on 16 vCPUs.", "r²SCAN single point (12 atoms, 400 k-points): 9 s on 16 vCPUs (Intel Xeon).", "Together these used 7.7 vCPU-minutes."]}}